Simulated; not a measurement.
{"material": "amorphous Al₅₁Mg₂₉Y₂₀ oxynitride with 11% N", "nominal_atomic_percent": {"Al": 22.33, "Mg": 12.7, "N": 6.18, "O": 50.04, "Y": 8.76}, "how_its_cells_were_made": "The learned potential PET-MAD-S 1.6 cooled 6 melts of about 98 atoms (starting temperature 3300 to 4200 K) at 74 to 92 K/ps, with its pressure corrected to DFT's, to 45% of their starting temperature, and then to 300 K in a few ps. VASP, in r²SCAN+rVV10 without spin, then relaxed each glass's atoms and volume at 0 K. Springs kept the hot anions from pairing. So fast a quench leaves more disorder than a real glass has, and the composition may really crystallise or unmix.", "cell": "Number 4 of 6. One cell's values scatter about the glass's.", "atoms_in_the_cell": {"Al": 22, "Mg": 12, "N": 6, "O": 48, "Y": 8}, "structure": {"method": "A learned potential's quench, last relaxed in r²SCAN+rVV10 by our DFT code.", "cubic_cell_side_angstrom": 10.502, "positions_angstrom": {"Al": [[4.43, 4.15, 3.02], [5.98, 5.98, 5.53], [7.14, 3.14, 1.87], [9.29, 5.48, 2.32], [0.79, 4.51, 4.28], [3.01, 9.17, 8.89], [5.15, 0.88, 8.74], [7.8, 2.03, 7.67], [1.85, 7.55, 6.77], [4.8, 6.84, 2.92], [4.48, 9.31, 6.43], [1.46, 0.28, 0.02], [8.3, 3.46, 10.18], [3.85, 3.52, 9.34], [7.73, 0.42, 10.36], [5.45, 7.24, 8.23], [10.33, 2.18, 5.97], [2.3, 2.04, 3.87], [3.74, 9.83, 3.57], [9.76, 9.47, 1.62], [7.34, 7.64, 3.28], [10.37, 5.78, 10.2]], "Mg": [[2.17, 4.72, 1.36], [7.26, 8.74, 5.79], [0.4, 4.92, 7.34], [2.85, 6.02, 9.34], [7.73, 7.54, 0.31], [2.22, 7.29, 4.17], [1.72, 8.13, 1.28], [7.91, 5.61, 8.14], [5.68, 5.66, 0.36], [4.42, 1.88, 1.51], [0.88, 2.75, 9.5], [9.39, 6.95, 5.58]], "N": [[3.46, 8.13, 2.77], [0.63, 2.67, 4.36], [5.72, 2.86, 2.92], [8.08, 1.97, 0.76], [3.86, 10.38, 7.84], [6.25, 7.35, 1.77]], "O": [[4.97, 6.15, 6.94], [3.23, 8.19, 5.89], [10.11, 5.03, 5.53], [8.21, 8.96, 4.02], [4.08, 7.77, 9.27], [8.5, 6.31, 3.64], [0.59, 2.99, 7.38], [6.79, 6.79, 9.28], [0.3, 0.5, 6.28], [9.79, 0.34, 2.71], [7.67, 6.08, 6.22], [8.53, 3.86, 2.79], [0.24, 9.54, 0.14], [4.56, 2.06, 10.03], [7.12, 4.41, 0.61], [1.53, 8.58, 8.14], [0.72, 7.68, 5.41], [8.55, 2.27, 6.04], [9.06, 8.75, 6.55], [4.87, 10.24, 4.97], [3.0, 3.1, 2.56], [6.16, 1.5, 7.39], [1.46, 6.42, 0.23], [4.58, 0.14, 2.24], [2.28, 0.27, 3.94], [4.59, 5.07, 9.39], [6.07, 10.41, 9.93], [3.5, 3.01, 7.71], [6.1, 4.02, 5.68], [9.81, 5.99, 8.56], [0.45, 4.9, 2.57], [6.08, 7.47, 4.51], [2.29, 4.02, 9.99], [5.91, 8.6, 7.17], [9.21, 6.44, 0.86], [2.25, 5.34, 4.62], [1.23, 1.76, 0.84], [7.95, 3.6, 8.47], [2.82, 9.65, 0.1], [1.29, 0.84, 8.87], [8.22, 9.4, 0.69], [4.14, 5.41, 1.77], [2.1, 5.92, 7.45], [10.01, 3.98, 10.45], [0.29, 8.4, 2.61], [3.49, 2.48, 5.15], [4.78, 5.47, 4.18], [8.52, 0.77, 8.73]], "Y": [[2.37, 1.33, 6.99], [10.12, 9.81, 8.11], [8.12, 4.22, 4.96], [4.94, 9.08, 0.86], [10.1, 2.31, 2.1], [10.31, 9.63, 4.5], [3.6, 4.62, 6.24], [5.57, 1.91, 5.12]]}}, "density": {"method": "The volume that VASP's r²SCAN+rVV10 gave after the learned potential's quench.", "known_error": "It was 4% from the measured density (root mean square) in 45 oxide glasses and dense films.", "g_per_cm3": 3.51}, "thermal_conductivity": {"method": "Calculated by the harmonic theory of Allen and Feldman, in r²SCAN+rVV10 without spin, by our plane-wave PAW DFT code. That relaxed the cell's atoms again at its volume, to 0.003 eV/Å, and found its force constants by perturbation theory, at 500 eV and Γ. They were interpolated to 4×4×4 wavevectors, with the long-ranged forces of the Born charges. A mode's diffusivity sums its couplings to the others by the heat flux, and we gave that sum's delta function a Gaussian's standard deviation of 1.4 meV, which is four spacings of the lower half of the modes. The modes have Bose–Einstein statistics, and the structure is frozen at every temperature. Anharmonicity, the long free paths of sound waves, any electrons' heat and a film's interfaces are left out.", "known_error": "It usually reads low, and it failed its check on films. For about 55 bulk oxide glasses at room temperature, it gave a median 0.8 of the measured value, and 0.65 to 1.1 for eight in ten. About a quarter of those were measured as diffusivities, which we multiplied by our own heat capacities. For 19 oxide and nitride films the median was 0.8 too, but that range was 0.5 to 1.6, and it predicted the changes between one laboratory's films no better than assuming none. In–Zn and In–Ga–Zn oxides read 0.45 to 0.75, and no oxide of Hf or Zr could be checked. Other temperatures are nearly unchecked, and the cold values can be much lower still, as Si₃N₄'s was at 100 K.", "cautions": ["Some of these results are doubtful; see the notes after them."], "at_300_k_w_per_m_k": 1.1, "along_x_y_and_z_at_300_k_w_per_m_k": [1.17, 1.1, 1.05], "by_temperature_w_per_m_k": {"100 K": 0.478, "150 K": 0.717, "200 K": 0.89, "250 K": 1.02, "300 K": 1.1, "400 K": 1.22, "500 K": 1.28, "600 K": 1.32}, "notes_on_the_results": {"cautions": ["In this cell, some interpolated modes away from Γ are imaginary, and are left out."]}}, "dielectric_response": {"method": "Perturbation theory in r²SCAN+rVV10 by our DFT code, on a shifted 2×2×2 mesh, with the ions' part from the harmonic modes at Γ. One soft mode can dominate that part in a cell.", "known_error": "These weren't themselves checked against measurements. In 356 oxide cells both constants were a median 2% above those of a method in VASP, whose static constant erred by about 25% against measured oxides. That one was 1.6 to 1.8 times too high for five of nine films with much La or Zr, and only 0.4 to 0.6 of the four highest measured constants, those of Nb₂O₅, SrTa₂O₆, LaLuO₃ and a bismuth borate.", "electronic_dielectric_constant": 3.21, "static_dielectric_constant": 15.7, "mean_born_charges_e": {"Al": 2.56, "Mg": 2.03, "N": -2.25, "O": -1.99, "Y": 3.57}}, "run_times": ["r²SCAN+rVV10 relaxation, perturbation theory with a field and Allen–Feldman sums in our DFT code (96 atoms): 380 s on 16 vCPUs (AMD EPYC)."]}